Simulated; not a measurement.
{"guest": "N", "face": "Rh(100)", "about": "N on the face and between the atoms under it. That bears on whether it gathers at the face of a growing film of Rh, or is buried in it.", "coverage": "1 N atom in the cell, or 1.7 on each nm²", "method": "Plane-wave PAW DFT in VASP 6.6.1, with its usual datasets at 450 eV. rev-vdW-DF2 made the structures, from the proposals of the learned potential PET-MAD. RPBE, BEEF-vdW and r²SCAN+rVV10 are single points on those, with all lengths scaled to each one's own lattice. The face is an ideal one, in a small cell with no other defect, and energies are electronic unless they say otherwise. The slab is Rh48, 9.4 Å thick with its lowest 16 atoms held, in a cell of 0.58 nm² by 23 Å. Its k-mesh is 3×3 for structures and 5×5 for energies, which are extrapolated from a Gaussian smearing of 0.2 eV, and have a dipole correction. The slab's runs have no spin, and each state was tested for a magnet from one start in rev-vdW-DF2. Against rev-vdW-DF2's, lengths are +1.2% in RPBE, +1.2% in BEEF-vdW, -0.3% in r²SCAN+rVV10. A depth is measured from the surface that a ball of radius 4 Å traces as it rolls over the film's nuclei. An atom is on the face where that is negative, shallow down to 2.15 Å, and deep from there to 4.3 Å.", "search": "PET-MAD relaxed 47 starts of the atom, on the face and under it, and found 10 minima that leave the other atoms on their sites. DFT relaxed the lowest few of each zone, and also started in up to three shallow holes where PET-MAD has no minimum. A zone's state is the lowest that ended there. Any structure in which whole planes of the film had slid was set aside, even if lower, since these values are for the unfaulted film. PET-MAD then tried 17 bands between near minima, and 48 pushes of the atom. A top is the highest saddle that DFT converged on the lowest route that was found between two states, and was followed down on both sides. A route may begin at any site on the face whose depth is less than −0.8 Å, since moves along the face are taken to be easier. A lower state or route may exist, and a hop this near the face needn't have the bulk's barrier.", "known_errors": ["Our check against measurements, mostly quoted ones, had only lone atoms in pure metals, with no halogen and only two on a lattice site. It added the interstitials' zero-point energies. For the deepest H's energy against the enthalpy of solution in the bulk, in 14 cases (H), rev-vdW-DF2 was off by a mean 0.11 eV (24% of their mean size), and by 21% in the changes between them, which met our mark. The first figure is 42% in RPBE, 52% in BEEF-vdW and 23% in r²SCAN+rVV10. For the face's state against the deepest, beside the enthalpy of segregation, in 15 cases (C, S, Si and H), rev-vdW-DF2 was off by a mean 0.29 eV (23% of their mean size), and by 56% in the changes between them, which missed our mark. The first figure is 25% in RPBE, 25% in BEEF-vdW and 30% in r²SCAN+rVV10. Those on a lattice site were off by 0.70 eV (50%) and 0.75 eV (79%), against measurements that we had marked beforehand as weak.", "For the barriers against measured ones, most of which are of diffusion in the bulk and were set beside the inner hop's, in 15 cases (C, H, N and O), rev-vdW-DF2 was off by a mean 0.24 eV (18% of their mean size), and by 34% in the changes between them, which missed our mark. The first figure is 17% in RPBE, 19% in BEEF-vdW and 19% in r²SCAN+rVV10.", "In random samples, the differences between a case's states and tops moved by a mean 0.01 eV (1% of their mean size) and at most 0.10 eV, in 174 cases, with two more k-points each way in rev-vdW-DF2. Lone atoms' formation energies then moved by a mean 0.01 eV (1% of their mean size) and at most 0.14 eV, in 171 cases. The Bader charges' grid wasn't tested.", "Our DFT code, a second code with its own datasets, differed on the energies between states and tops by a mean 0.02 eV (1% of their mean size) and at most 0.14 eV, in 122 cases, and in r²SCAN+rVV10 by a mean 0.02 eV (1% of their mean size) and at most 0.15 eV, in 122 cases. It didn't repeat the formation energies.", "On lattice sites, a larger slab moved those differences in rev-vdW-DF2 by a mean 0.11 eV (13% of their mean size) and at most 0.53 eV, in 18 cases, and the formation energies by a mean 0.09 eV (5% of their mean size) and at most 0.59 eV, in 20 cases.", "Between the atoms, a larger slab moved those differences in rev-vdW-DF2 by a mean 0.08 eV (4% of their mean size) and at most 0.37 eV, in 9 cases, and the formation energies by a mean 0.05 eV (4% of their mean size) and at most 0.20 eV, in 9 cases.", "With three times the starts, on the same potential, 1 of 119 states and 1 of 15 tops were new or over 0.05 eV lower."], "states": {"on the face": {"formation_energy_eV": {"from": "NH3 less 3/2 H2, in the gas", "rev-vdW-DF2": 0.25, "RPBE": 0.71, "BEEF-vdW": 0.58, "r²SCAN+rVV10": 0.31, "range": "0.46 eV, 99% of their mean size", "signs": "agree"}, "in_rev-vdW-DF2": {"depth_Å": -1.14, "height_over_the_clean_face's_outermost_atoms_Å": 0.77, "nearest_neighbours_Å": {"Rh": [2.02, 2.02, 2.02, 2.02]}, "bader_charge_e": -0.75, "largest_move_of_a_film_atom_Å": 0.07, "strain_energy_of_the_film_without_its_guests_on_the_structures_mesh_eV": 0.17, "wavenumbers_cm-1": "344 349 358", "it_and_its_neighbours_Å": "N 0.00 0.00 0.77; Rh 1.90 0.00 0.07; Rh 0.00 1.90 0.07; Rh 0.00 -1.90 0.07; Rh -1.90 0.00 0.07"}}, "shallow": {"formation_energy_eV": {"from": "NH3 less 3/2 H2, in the gas", "rev-vdW-DF2": 1.83, "RPBE": 2.21, "BEEF-vdW": 1.95, "r²SCAN+rVV10": 1.92, "range": "0.38 eV, 19% of their mean size", "signs": "agree"}, "energy_over_that_on_the_face_eV": {"rev-vdW-DF2": 1.58, "RPBE": 1.5, "BEEF-vdW": 1.37, "r²SCAN+rVV10": 1.61, "range": "0.24 eV, 16% of their mean size", "signs": "agree"}, "in_rev-vdW-DF2": {"depth_Å": 0.53, "height_over_the_clean_face's_outermost_atoms_Å": -0.51, "nearest_neighbours_Å": {"Rh": [1.87, 1.87, 1.93, 1.93]}, "bader_charge_e": -0.71, "largest_move_of_a_film_atom_Å": 0.51, "strain_energy_of_the_film_without_its_guests_on_the_structures_mesh_eV": 1.42, "wavenumbers_cm-1": "458 594 610", "it_and_its_neighbours_Å": "N 0.00 0.00 -0.51; Rh 1.16 -1.13 0.43; Rh -1.14 1.14 0.43; Rh -0.99 -0.99 -1.84; Rh 0.99 0.99 -1.84"}}, "deep": {"formation_energy_eV": {"from": "NH3 less 3/2 H2, in the gas", "rev-vdW-DF2": 2.39, "RPBE": 2.8, "BEEF-vdW": 2.58, "r²SCAN+rVV10": 2.59, "range": "0.41 eV, 16% of their mean size", "signs": "agree"}, "energy_over_that_on_the_face_eV": {"rev-vdW-DF2": 2.14, "RPBE": 2.09, "BEEF-vdW": 2.0, "r²SCAN+rVV10": 2.27, "range": "0.27 eV, 13% of their mean size", "signs": "agree"}, "in_rev-vdW-DF2": {"depth_Å": 3.31, "height_over_the_clean_face's_outermost_atoms_Å": -3.67, "nearest_neighbours_Å": {"Rh": [2.0, 2.0, 2.0, 2.0, 2.01, 2.04]}, "bader_charge_e": -0.83, "largest_move_of_a_film_atom_Å": 0.17, "strain_energy_of_the_film_without_its_guests_on_the_structures_mesh_eV": 0.64, "wavenumbers_cm-1": "434 479 480", "it_and_its_neighbours_Å": "N 0.00 0.00 -3.67; Rh 2.00 0.00 -3.69; Rh 0.00 2.00 -3.69; Rh -2.00 0.00 -3.69; Rh 0.00 -2.00 -3.69; Rh 0.00 0.00 -1.66; Rh 0.00 0.00 -5.71"}}}, "barriers": {"rates": "By transition-state theory for one atom, at kT/h over the highest in free energy of the top and the two states, with no tunnelling or count of equivalent paths. Only that atom vibrates, harmonically and as in rev-vdW-DF2, with modes under 50 cm⁻¹ raised to that. At a top it has the two modes across its own motion.", "°C": [200, 300, 400], "from the face to the shallow state": {"route": "PET-MAD's route has 2 saddles, of which DFT tried the highest 1.", "inward": {"barrier_eV": {"rev-vdW-DF2": 1.68, "RPBE": 1.57, "BEEF-vdW": 1.49, "r²SCAN+rVV10": 1.7, "range": "0.21 eV, 13% of their mean size"}, "rev-vdW-DF2_zero_point_change_to_the_top_eV": 0.02, "rev-vdW-DF2_prefactor_at_300_°C_per_s": "3.7e+12", "log10_rate_constant_per_s": {"rev-vdW-DF2": [-5.5, -2.3, -0.1], "RPBE": [-4.3, -1.4, 0.7], "BEEF-vdW": [-3.5, -0.7, 1.3], "r²SCAN+rVV10": [-5.6, -2.5, -0.2], "range": [2.1, 1.8, 1.5]}}, "outward": {"barrier_eV": {"rev-vdW-DF2": 0.1, "RPBE": 0.07, "BEEF-vdW": 0.12, "r²SCAN+rVV10": 0.08, "range": "0.05 eV, of values near zero"}, "rev-vdW-DF2_zero_point_change_to_the_top_eV": -0.02, "rev-vdW-DF2_prefactor_at_300_°C_per_s": "7.7e+12", "log10_rate_constant_per_s": {"rev-vdW-DF2": [12.0, 12.2, 12.3], "RPBE": [12.3, 12.4, 12.5], "BEEF-vdW": [11.8, 12.0, 12.2], "r²SCAN+rVV10": [12.2, 12.3, 12.5], "range": [0.5, 0.4, 0.3]}}, "top_in_rev-vdW-DF2": {"depth_Å": 0.06, "height_over_the_clean_face's_outermost_atoms_Å": -0.27, "nearest_neighbours_Å": {"Rh": [1.85, 1.85, 1.9, 2.26]}, "bader_charge_e": -0.74, "largest_move_of_a_film_atom_Å": 0.57, "strain_energy_of_the_film_without_its_guests_on_the_structures_mesh_eV": 1.41, "wavenumbers_cm-1": "640 657", "it_and_its_neighbours_Å": "N 0.00 0.00 -0.27; Rh -1.56 0.73 0.40; Rh 0.76 -1.56 0.36; Rh 0.78 0.74 -1.83; Rh -1.16 -1.20 -1.79"}, "minima_on_its_two_sides_in_rev-vdW-DF2": {"outer": {"is": "on the face", "depth_Å": -1.13, "eV_against_the_top_on_the_structures_mesh": -1.69}, "inner": {"is": "shallow", "depth_Å": 0.53, "eV_against_the_top_on_the_structures_mesh": -0.12}}}, "from the shallow state to the deep state": {"route": "PET-MAD's route has 3 saddles, of which DFT tried the highest 2.", "inward": {"barrier_eV": {"rev-vdW-DF2": 1.96, "RPBE": 1.85, "BEEF-vdW": 1.83, "r²SCAN+rVV10": 2.06, "range": "0.23 eV, 12% of their mean size"}, "rev-vdW-DF2_zero_point_change_to_the_top_eV": -0.02, "rev-vdW-DF2_prefactor_at_300_°C_per_s": "7.3e+12", "log10_rate_constant_per_s": {"rev-vdW-DF2": [-7.8, -4.2, -1.6], "RPBE": [-6.6, -3.2, -0.8], "BEEF-vdW": [-6.5, -3.1, -0.7], "r²SCAN+rVV10": [-8.9, -5.1, -2.4], "range": [2.4, 2.0, 1.7]}}, "outward": {"barrier_eV": {"rev-vdW-DF2": 1.4, "RPBE": 1.25, "BEEF-vdW": 1.2, "r²SCAN+rVV10": 1.4, "range": "0.20 eV, 15% of their mean size"}, "rev-vdW-DF2_zero_point_change_to_the_top_eV": 0.0, "rev-vdW-DF2_prefactor_at_300_°C_per_s": "5.7e+12", "log10_rate_constant_per_s": {"rev-vdW-DF2": [-2.2, 0.4, 2.3], "RPBE": [-0.6, 1.7, 3.4], "BEEF-vdW": [-0.1, 2.2, 3.8], "r²SCAN+rVV10": [-2.1, 0.5, 2.3], "range": [2.1, 1.8, 1.5]}}, "top_in_rev-vdW-DF2": {"depth_Å": 2.2, "height_over_the_clean_face's_outermost_atoms_Å": -2.31, "nearest_neighbours_Å": {"Rh": [1.82, 1.85, 1.85]}, "bader_charge_e": -0.75, "largest_move_of_a_film_atom_Å": 0.31, "strain_energy_of_the_film_without_its_guests_on_the_structures_mesh_eV": 1.35, "wavenumbers_cm-1": "640 746", "it_and_its_neighbours_Å": "N 0.00 0.00 -2.31; Rh 0.57 -0.56 -3.95; Rh -1.64 -0.49 -1.62; Rh 0.50 1.64 -1.62"}, "minima_on_its_two_sides_in_rev-vdW-DF2": {"outer": {"is": "shallow", "depth_Å": 1.55, "eV_against_the_top_on_the_structures_mesh": -1.47}, "inner": {"is": "deep", "depth_Å": 2.51, "eV_against_the_top_on_the_structures_mesh": -1.07}}}}, "run_times": ["rev-vdW-DF2 single points on a crystal at several volumes in VASP (1 atoms): 361 s on 16 vCPUs (AMD EPYC).", "RPBE single points on a crystal at several volumes in VASP (1 atoms): 28 s on 16 vCPUs (Intel Xeon).", "BEEF-vdW single points on a crystal at several volumes in VASP (1 atoms): 242 s on 16 vCPUs (Intel Xeon).", "r²SCAN+rVV10 single points on a crystal at several volumes in VASP (1 atoms): 82 s on 16 vCPUs (AMD EPYC).", "a search with the learned potential PET-MAD, 6 runs (48 to 49 atoms): 20 to 894 s each on 16 vCPUs (AMD EPYC).", "rev-vdW-DF2 relaxation of a slab in VASP, with the learned potential PET-MAD choosing the steps, 12 runs (48 to 49 atoms): 665 to 1,796 s each on 16 vCPUs (AMD EPYC, Intel Xeon).", "rev-vdW-DF2 single point on a slab in VASP, with Bader's charges by critic2, 7 runs (48 to 49 atoms): 875 to 1,349 s each on 16 vCPUs (AMD EPYC, Intel Xeon).", "RPBE, BEEF-vdW and r²SCAN+rVV10 single points on a slab in VASP, 6 runs (48 to 49 atoms): 3,692 to 5,596 s each on 16 vCPUs (AMD EPYC, Intel Xeon).", "rev-vdW-DF2 test for spin in VASP (48 atoms): 4,755 s on 16 vCPUs (AMD EPYC).", "rev-vdW-DF2 test for spin, force constants of a guest, and single point without it in VASP, 6 runs (49 atoms): 2,898 to 3,867 s each on 16 vCPUs (AMD EPYC, Intel Xeon).", "rev-vdW-DF2 search for a saddle in VASP, with the learned potential PET-MAD choosing the steps, 4 runs (49 atoms): 1,371 to 1,850 s each on 16 vCPUs (AMD EPYC, Intel Xeon).", "rev-vdW-DF2 relaxations from a saddle's two sides in VASP, with the learned potential PET-MAD choosing the steps, 2 runs (49 atoms): 2,567 to 3,388 s each on 16 vCPUs (AMD EPYC).", "rev-vdW-DF2 relaxation of a molecule, and its single points in four functionals, in VASP, 2 runs (2 to 4 atoms): 132 to 197 s each on 16 vCPUs (AMD EPYC, Intel Xeon)."]}